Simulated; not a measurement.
{"formula": "RbAsF6", "space_group": "R-3m", "property": "spin–orbit splittings at the band edges", "method": {"name": "r²SCAN with spin–orbit coupling", "program": "dft", "known_error": "In our tests on 11 semiconductors with no atom heavier than tellurium, r²SCAN's split-off energies were typically 5% under the measured ones (in Carrier and Wei, arXiv:cond-mat/0403409), while its gaps are usually too narrow, and its spin splittings have had only one test against measurement (Sakano et al., arXiv:1205.3005)."}, "notes": ["The bands, and so the gap, were made self-consistent with spin–orbit coupling, with no atom moved.", "The crystal has an inversion, which with time reversal keeps every level twofold, so no band's spins are split.", "Coordinates of k are in the reciprocal axes of the conventional cell.", "The remaining notes are on the crystal's structure and ground state.", "The gap of a halide in r²SCAN is typically 25 to 35% too narrow, by our tests."], "caution": "The crystal's structure or ground state is in some doubt; see the notes after the results.", "values": {"r²SCAN_gap_without_the_coupling_eV": 6.59, "r²SCAN_gap_with_the_coupling_eV": 6.58, "valence_top_at": "zone-boundary point k = (0, 0, 1.5)", "conduction_bottom_at": "Γ", "valence_spin_splitting_meV": 0, "valence_spin_splitting_coefficient_α_eV_Å": 0, "conduction_spin_splitting_meV": 0, "conduction_spin_splitting_coefficient_α_eV_Å": 0}, "structure": {"cell": {"a": 5.432, "c": 14.852}, "sites": [["Rb", "3a", 0, 0, 0], ["As", "3b", 0, 0, 0.5], ["F", "18h", 0.1509, 0.8491, 0.4322]], "relaxed_in": "r²SCAN", "starting_structure": "a calculated one from the Alexandria database"}, "ground_state": {"method": "r²SCAN", "program": "dft", "energy_above_hull_meV_per_atom": 14, "magnetic_order": "none"}, "notes_on_the_results": {"notes": ["Without the coupling, the valence edge at the zone-boundary point k = (0, 0, 1.5) has three levels within 153 meV. With it, the second pair of levels there lies 23 meV lower than the first, and the third 167 meV lower. The closest fit to one threefold level has a split-off energy of 38 meV. That doesn't count as a value, since unrelated levels can fit so small an energy by chance.", "Without the coupling, the conduction edge isn't a threefold level that lies clear of the other bands, so it gets no split-off energy.", "The remaining notes are on the crystal's structure and ground state.", "The crystal lies 14 meV per atom above another structure of this formula, one from the Materials Project in space group R-3."]}, "run_times": {"this_property": ["r²SCAN+SOC single point with band energies (8 atoms, 108 k-points, with a search for the band edges over many further k-points): 12 s on 16 vCPUs (Intel Xeon)."]}}